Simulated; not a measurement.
{"formula": "NaBaScBr6", "space_group": "P-31c", "property": "Bader charges", "method": {"name": "r²SCAN+rVV10, with Bader's analysis of the density", "program": "our DFT code", "known_error": "In our tests on over 100 crystals, our DFT code's and VASP's mean charges of an element differed by 0.01 e in the median, and by about 0.3 e at most, in perchlorates, where our DFT code's match a calculation with all the electrons."}, "notes": ["A Bader charge is not an oxidation state: in a salt it's usually smaller, and in an alloy it also counts how the atoms share the space.", "Our own script averages the atoms' charges, and gives any maximum of the density on a bond between two like atoms of a non-metal or metalloid to those atoms.", "The remaining notes are on the crystal's structure and ground state.", "The gap of a halide in r²SCAN+rVV10 is typically 25 to 35% too narrow, by our tests."], "structure": {"cell": {"a": 7.239, "c": 13.366}, "sites": [["Na", "2c", "1/3", "2/3", 0.25], ["Ba", "2b", 0, 0, 0], ["Sc", "2d", "2/3", "1/3", 0.25], ["Br", "12i", 0.0256, 0.3793, 0.6343]], "relaxed_in": "r²SCAN+rVV10", "starting_structure": "a calculated one from the Alexandria database"}, "values": {"mean_charges_e": {"Na": 0.87, "Ba": 1.6, "Sc": 1.95, "Br": -0.74}, "mean_basin_volumes_Å3": {"Na": 9.3, "Ba": 28.9, "Sc": 10.4, "Br": 41.7}}, "ground_state": {"method": "r²SCAN+rVV10", "program": "our DFT code", "energy_above_hull_meV_per_atom": 55, "magnetic_order": "none"}, "run_times": {"this_property": ["Our DFT code, r²SCAN+rVV10 single point with Bader charges (18 atoms, 75 k-points): 13 s on 16 vCPUs (Intel Xeon)."]}}